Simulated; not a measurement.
{"formula": "La3ScAl8", "space_group": "R3m", "property": "electric field gradients and quadrupole couplings", "method": {"name": "r²SCAN", "program": "dft", "known_error": "In our tests on 74 crystals, 83 quadrupole couplings of various elements lay typically 10% from the measured ones, and within 25% four times in five, though small ones can be far off."}, "notes": ["The gradients are for atoms at rest. Vzz is the tensor's principal value of largest size. A coupling is the size of eQVzz/h, for the isotope's tabulated quadrupole moment Q (Stone, IAEA, INDC(NDS)-0833, 2021). A site's number counts its element's sites in the structure's order."], "caution": "Some of these results are doubtful; see the notes after them.", "values": {"sites": {"La1": {"Vzz_1e21_V_per_m2": 5.82, "asymmetry": 0.0, "isotope": "139La", "quadrupole_coupling_size_MHz": 29.0, "highest_NQR_line_MHz": 6.21}, "La2": {"Vzz_1e21_V_per_m2": -1.58, "asymmetry": 0.0, "isotope": "139La", "quadrupole_coupling_size_MHz": 7.87, "highest_NQR_line_MHz": 1.69}, "La3": {"Vzz_1e21_V_per_m2": -6.93, "asymmetry": 0.0, "isotope": "139La", "quadrupole_coupling_size_MHz": 34.5, "highest_NQR_line_MHz": 7.4}, "Sc": {"Vzz_1e21_V_per_m2": null}, "Al1": {"Vzz_1e21_V_per_m2": 0.68, "asymmetry": 0.0, "Vzz_axis": "along c", "isotope": "27Al", "quadrupole_coupling_size_MHz": 2.42, "highest_NQR_line_MHz": 0.725}, "Al2": {"Vzz_1e21_V_per_m2": 1.98, "asymmetry": 0.0, "Vzz_axis": "along c", "isotope": "27Al", "quadrupole_coupling_size_MHz": 7.02, "highest_NQR_line_MHz": 2.11}, "Al3": {"Vzz_1e21_V_per_m2": 1.06, "asymmetry": 0.58, "Vzz_axis": "at 34° to its shortest bond (to Al)", "isotope": "27Al", "quadrupole_coupling_size_MHz": 3.76, "highest_NQR_line_MHz": 1.07}, "Al4": {"Vzz_1e21_V_per_m2": 1.42, "asymmetry": 0.54, "Vzz_axis": "at 35° to its shortest bond (to Al)", "isotope": "27Al", "quadrupole_coupling_size_MHz": 5.02, "highest_NQR_line_MHz": 1.43}}}, "structure": {"cell": {"a": 5.652, "c": 27.808}, "sites": [["La", "3a", 0, 0, 0], ["La", "3a", 0, 0, 0.125], ["La", "3a", 0, 0, 0.4996], ["Sc", "3a", 0, 0, 0.6246], ["Al", "3a", 0, 0, 0.3117], ["Al", "3a", 0, 0, 0.813], ["Al", "9b", 0.1659, 0.8341, 0.898], ["Al", "9b", 0.1678, 0.8322, 0.393]], "relaxed_in": "r²SCAN", "starting_structure": "a calculated one from the Materials Project"}, "ground_state": {"method": "r²SCAN", "program": "dft", "energy_above_hull_meV_per_atom": 37, "magnetic_order": "none"}, "notes_on_the_results": {"notes": ["In 10²¹ V/m², Vzz comes out as −0.17 (asymmetry 0.00) at Sc. That isn't given as a value, since it changes much with the k-points.", "By Löwdin's projections, Al2's p orbital along the axis of Vzz holds 0.62 electrons, and the two across it 0.78 each on average; Al3's p orbital along the axis of Vzz holds 0.66 electrons, and the two across it 0.80 each on average; Al4's p orbital along the axis of Vzz holds 0.65 electrons, and the two across it 0.79 each on average. These counts move charge from anions to cations, so they compare only between sites with like neighbours, and to about 0.03 electron. In our tests an imbalance of under 0.2 electron followed the gradient poorly.", "At La1, La2 and La3, a coarser mesh of k-points may change the gradient by up to a quarter, or by 0.04 × 10²¹ V/m² where it is small."]}, "run_times": {"this_property": ["r²SCAN single point with electric field gradients (12 atoms, 864 k-points): 13 s on 16 vCPUs (AMD EPYC).", "r²SCAN single point with electric field gradients (12 atoms, 392 k-points): 20 s on 4 vCPUs (AMD EPYC).", "r²SCAN single point (12 atoms, 392 k-points): 36 s on 4 vCPUs (AMD EPYC).", "Together these used 7.2 vCPU-minutes."]}}